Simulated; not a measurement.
{"formula": "Pd6SnTeS", "space_group": "I4mm", "property": "Bader charges", "method": {"name": "r²SCAN, with Bader's analysis of the density", "program": "our DFT code", "known_error": "In our tests on over 100 crystals, our DFT code's and VASP's mean charges of an element differed by 0.01 e in the median, and by about 0.3 e at most, in perchlorates, where our DFT code's match a calculation with all the electrons."}, "notes": ["Sites are numbered by element in the order of the structure's list, and are given only where an element's atoms differ by 0.05 e or more.", "A Bader charge is not an oxidation state: in a salt it's usually smaller, and in an alloy it also counts how the atoms share the space.", "Our own script averages the atoms' charges, and gives any maximum of the density on a bond between two like atoms of a non-metal or metalloid to those atoms.", "Electrons between the atoms, as in an electride, count as an atom's unless the density has a maximum there.", "The values leave out spin–orbit coupling."], "structure": {"cell": {"a": 4.01, "c": 19.744}, "sites": [["Pd", "2a", 0, 0, 0], ["Pd", "2a", 0, 0, 0.2852], ["Pd", "4b", 0, 0.5, 0.1002], ["Pd", "4b", 0, 0.5, 0.3984], ["Sn", "2a", 0, 0, 0.4975], ["Te", "2a", 0, 0, 0.8045], ["S", "2a", 0, 0, 0.167]], "relaxed_in": "r²SCAN", "starting_structure": "a calculated one, made by putting other elements into a structure from the Materials Project or the Crystallography Open Database and relaxing it with the learned potential PET-OMat"}, "values": {"mean_charges_e": {"Pd": -0.11, "Sn": 0.89, "Te": 0.22, "S": -0.43}, "charges_of_unlike_sites_e": {"Pd1": -0.29, "Pd2": 0.01, "Pd3": 0.01, "Pd4": -0.22}, "mean_basin_volumes_Å3": {"Pd": 16.6, "Sn": 15.5, "Te": 24.2, "S": 19.3}}, "ground_state": {"method": "r²SCAN", "program": "our DFT code", "energy_above_hull_meV_per_atom": 25, "magnetic_order": "none"}, "run_times": {"this_property": ["Our DFT code, r²SCAN single point with Bader charges (9 atoms, 576 k-points): 34 s on 4 vCPUs (AMD EPYC)."]}}